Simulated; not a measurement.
{"formula": "Bi2Cu2ScO4Se2", "space_group": "I4/mmm", "property": "Bader charges", "method": {"name": "r²SCAN+rVV10, with Bader's analysis of the density", "program": "our DFT code", "known_error": "In our tests on over 100 crystals, our DFT code's and VASP's mean charges of an element differed by 0.01 e in the median, and by about 0.3 e at most, in perchlorates, where our DFT code's match a calculation with all the electrons."}, "notes": ["A Bader charge is not an oxidation state: in a salt it's usually smaller, and in an alloy it also counts how the atoms share the space.", "Our own script averages the atoms' charges, and gives any maximum of the density on a bond between two like atoms of a non-metal or metalloid to those atoms.", "Electrons between the atoms, as in an electride, count as an atom's unless the density has a maximum there.", "The values leave out spin–orbit coupling.", "The remaining notes are on the crystal's structure and ground state.", "r²SCAN binds monovalent Cu in oxides too weakly against divalent Cu and the metal, by about 0.1 eV for each Cu atom in our test against measurement. So it makes Cu₂O unstable against CuO and Cu, though the real one is stable."], "structure": {"cell": {"a": 3.767, "c": 24.535}, "sites": [["Bi", "4e", 0, 0, 0.4014], ["Cu", "4d", 0, 0.5, 0.25], ["Sc", "2a", 0, 0, 0], ["O", "8g", 0, 0.5, 0.0517], ["Se", "4e", 0, 0, 0.1873]], "relaxed_in": "r²SCAN+rVV10", "starting_structure": "a calculated one from the Alexandria database"}, "values": {"mean_charges_e": {"Bi": 1.81, "Cu": 0.41, "Sc": 2.17, "O": -1.29, "Se": -0.74}, "mean_basin_volumes_Å3": {"Bi": 19.6, "Cu": 12.4, "Sc": 8.7, "O": 12.7, "Se": 25.3}}, "ground_state": {"method": "r²SCAN+rVV10", "program": "our DFT code", "energy_above_hull_meV_per_atom": 8, "magnetic_order": "none"}, "notes_on_the_results": {"notes": ["The remaining notes are on the crystal's structure and ground state.", "The ground state's Fermi level lies about 0.3 eV below a gap of about 0.9 eV, with 1 hole between them for every 11 atoms."]}, "run_times": {"this_property": ["Our DFT code, r²SCAN+rVV10 single point with Bader charges (11 atoms, 484 k-points): 35 s on 4 vCPUs (AMD EPYC)."]}}